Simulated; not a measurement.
{"formula": "Ca6GeSi2", "space_group": "Immm", "property": "orbital make-up of the electronic states", "method": {"name": "r²SCAN, with Löwdin's projections of the states", "program": "our DFT code", "known_error": "In our tests on 61 crystals, our DFT code and VASP agreed within 0.05 eV on a centre and 1 point on a share nine times in ten, but another choice of orbitals often changes a share by 10 to 60% of itself, and typically moves a centre by 0.1 eV, or by 0.3 for an early metal's d and 0.7 for a metal's p."}, "notes": ["Our DFT code projects the states on free atoms' orbitals, made orthogonal by Löwdin's method, and our own script averages over energy, so counts and shares are approximate.", "A shell's centre is the mean energy of the middle 80% of its filled states, over all its element's atoms, and its marks are the means around their 10% and 90% points. Its count includes its share of the bonds, so a formally empty shell has one too.", "Energies are from the Fermi level, and states are counted down to −17 eV. A shell may have gaps between its marks, so its centre is a mean and needn't be a level. Weight in a distant band can pull a mark far out, and the centre too.", "Densities of states are of both spins, and are converged to about 5%, except beside narrow peaks and in dips. Those at the Fermi level are averaged over about 0.1 eV, so beside a steep edge they take in its tail.", "The rest of the states lies in shells that aren't named, such as most elements' outer s, or in no orbital, as between the atoms. Most metals' empty p shells aren't projected on, so their neighbours' counts and shares take in part of that weight.", "The empty d shell of Ca is projected on for the shares, and not for the counts.", "The d shell of Ca is wide enough to take in part of the neighbours' states, so its weight at the Fermi level can be too high."], "caution": "The crystal's structure or ground state is in some doubt; see the notes after the results.", "structure": {"cell": {"a": 9.668, "b": 9.931, "c": 10.626}, "sites": [["Ca", "8l", 0, 0.196, 0.2461], ["Ca", "8m", 0.3097, 0, 0.3332], ["Ca", "8n", 0.2721, 0.1772, 0], ["Ge", "2a", 0, 0, 0], ["Ge", "2c", 0.5, 0.5, 0], ["Si", "4g", 0, 0.3399, 0], ["Si", "4j", 0.5, 0, 0.1138]], "relaxed_in": "r²SCAN", "starting_structure": "a calculated one from the Alexandria database"}, "values": {"filled_shells": {"Ge 4s": {"electrons_per_atom": 1.8, "centre_eV": -7.97, "lower_mark_eV": -8.5, "upper_mark_eV": -5.7}, "Ge 4p": {"electrons_per_atom": 4.1, "centre_eV": -1.72, "lower_mark_eV": -3.0, "upper_mark_eV": -1.0}, "Si 3p": {"electrons_per_atom": 4.1, "centre_eV": -1.94, "lower_mark_eV": -3.7, "upper_mark_eV": -0.7}}, "states_at_the_fermi_level_per_eV_per_atom": 0.16, "mean_states_per_eV_per_atom_in_ranges_from_the_fermi_level": {"−1.5 to 0 eV": 0.58, "−0.3 to 0 eV": 0.14, "0 to 0.3 eV": 0.28, "0 to 1.5 eV": 0.65}, "shares_at_the_fermi_level_percent": {"Ca 3d": 50, "Si 3p": 15, "Ge 4p": 11, "Ge 4s": 1, "the rest": 22}, "states_at_the_fermi_level_per_eV_per_atom_of_its_element": {"Ca 3d": 0.12, "Ge 4s": 0.021, "Ge 4p": 0.16, "Si 3p": 0.11}}, "ground_state": {"method": "r²SCAN", "program": "our DFT code", "energy_above_hull_meV_per_atom": 117, "magnetic_order": "ferromagnetic", "kind_of_order_is_decided_in_this_method": false}, "notes_on_the_results": {"notes": ["Within 1.5 eV of the Fermi level the density of states, per eV and atom and averaged over about 0.1 eV, is highest (1.23) at −1.35 eV. It stays above half of that from −1.83 to −1.02 eV, which reaches beyond those 1.5 eV. Within 1.5 eV of the Fermi level it is lowest (0.13) at −0.15 eV.", "The remaining notes are on the crystal's structure and ground state.", "The magnetic order is undecided, since a rougher run with opposed spins, which are slight within the atomic spheres, ended near or below parallel spins and wasn't followed up. DFT often gives a metal weak moments that the real one lacks, so this one's may not be real."]}, "run_times": {"this_property": ["Our DFT code, r²SCAN single point with density of states, 2 runs (18 atoms, 5×5×5 k-mesh, 10×10×10 k-mesh for the density of states, spin-polarised): 85 s to 4.0 min each on 16 vCPUs.", "Of these, the runs added for the analysis of the shells (methods run: r²SCAN) used 23 vCPU-minutes.", "Of these, the runs added for the analysis of the Fermi level (methods run: r²SCAN) used 65 vCPU-minutes.", "A calculation may also rest on runs that weren't added for it."]}}